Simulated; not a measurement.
{"material": "amorphous SiO₂/largely crystalline HfO₂ with an oxide layer of 75% U and 25% Te", "family": "dipole layers between amorphous silica and largely crystalline hafnia", "design": {"dopant": "Te", "codopant": "U", "share": 75}, "added_cations_1e14_per_cm2": {"Te": 1.81, "U": 5.44}, "method": "Learned potentials made this structure. NEP89 quenched the two films, and PET-MAD relaxed them, and then, with every mass set to 25 u, melted the middle of the stack at 5000 K, held it at 3200 K for 4.5 ps, cooled it to 1400 K in 9 ps and then to 100 K, and relaxed it. r²SCAN at 500 eV (PAW, Γ point, dipole correction) then relaxed it for up to 12 steps, towards 0.12 eV/Å. Atoms tagged 0 stayed where the potentials put them, and those tagged 2 moved as one body. The undoped stacks' and crystalline oxides' values were calculated beforehand in the DFT code, with the same PAW files. A threshold shift is the vacuum step of a blank, which is the same stack with a layer of HfO₂, less this stack's.", "check_against_measurements": "This method missed its check: for six elements, differences between mean shifts were 0.32 V off, where 0.25 was allowed and predicting no change gives 0.44. That supports a large change's direction, and not its size. The other quantities are unchecked. No measured shift was compared for Te. No measured shift was compared for U.", "limits": "There is no silicon channel, gate metal or fixed charge, and the layer was put at the interface by hand. The potentials have no explicit long-range electrostatics. PET-MAD's energies favour large dipoles more than r²SCAN's do, so it probably exaggerates differences between layers. The slab's free faces can set its gap. The melt's height is fixed by an assumed volume for each oxide, which the added thickness mostly repeats.", "note": "This is one small glass. Its step scatters from glass to glass by 0.6 to 1.2 V, depending on the layer, so only the mean of many is a prediction. A state's shares are as the DFT code divides it among the atoms, and another division would give other shares.", "zero_of_the_shifts": "The blank only adds HfO₂ to HfO₂, which should shift nothing, yet its vacuum step lies 0.26 ± 0.05 V from that of the stack with no layer, for an unknown cause. So the zero of these shifts is unsure by about that much, and those from the blank were mostly more negative than the measured ones.", "threshold_shift_of_all_cells_V": {"mean": -0.305, "standard_error": 0.071, "cells": 121, "mean_from_the_stack_with_no_layer": -0.029}, "r2SCAN": {"vacuum_step_hafnia_less_silica_eV": -0.7, "slab_gap_eV": 0.94, "highest_filled_state_shares": {"O": 0.95, "Si": 0.0, "Hf": 0.05, "U": 0.0, "Te": 0.0}, "lowest_empty_state_shares": {"O": 0.09, "Si": 0.0, "Hf": 0.0, "U": 0.91, "Te": 0.0}, "threshold_shift_V": -0.85, "largest_force_left_eV_per_angstrom": 0.057, "dopants": {"Te": {"effective_coordination_number": 2.98, "oxygen_bond_angstrom": 1.885, "share_of_its_oxygens_on_Si": 0.5, "share_of_its_oxygens_on_Hf": 0.33}, "U": {"effective_coordination_number": 4.91, "oxygen_bond_angstrom": 2.038, "share_of_its_oxygens_on_Si": 0.3, "share_of_its_oxygens_on_Hf": 0.37}}, "Si_O_Si_bridges": 39, "oxygens_on_one_Si": 18, "O_O_bonds": 0}, "structure_from_the_learned_potentials": {"cell_angstrom": [10.5, 10.5, 31.0], "elements": "O O Si O O O O O O O Si O O O Si Si O O Si Si O O Si Si O O Si O Si Si O Si Si Si Si Si O Si Si O Si O Si O O O O O Si O O O O O O Si O O O O O O O Si O O Si O O O O O Hf O O Hf O O O O O Hf Hf Hf O Hf O O O O Hf O O O Hf O O Hf Hf O O O O O O O Hf O O O Hf Hf Hf O O O O O O O O Hf O O O Hf Hf Hf O Hf O Hf O O Hf O O O O Hf Hf Hf O O O U O O O O O O O Te O U O O O U O O O O Te U O U O O U O O O", "tags": "010111010010110100001001011111000111000000000101000011110111110111111000211212212211112222212211112211211212211121122121221121121222211211221221111111111111111111111111111111", "positions_angstrom": [[8.918, 8.432, 8.622], [3.475, 0.728, 12.43], [9.775, 1.052, 7.388], [8.071, 10.113, 10.288], [9.269, 8.04, 11.237], [5.776, 0.313, 11.246], [4.837, 8.443, 8.22], [1.588, 4.247, 12.565], [6.283, 1.078, 8.836], [0.777, 1.049, 6.801], [8.154, 0.017, 17.811], [5.702, 6.305, 5.791], [0.186, 1.634, 11.506], [4.958, 6.594, 10.208], [7.134, 6.383, 6.664], [2.423, 9.188, 15.727], [3.78, 4.45, 5.536], [2.109, 9.531, 5.676], [1.842, 8.138, 6.517], [5.511, 2.351, 8.19], [1.052, 9.052, 16.5], [2.535, 3.349, 7.49], [4.111, 5.93, 6.187], [7.976, 3.758, 10.641], [6.579, 3.515, 7.967], [5.53, 7.515, 15.315], [0.604, 0.937, 10.127], [2.266, 6.563, 11.754], [9.349, 8.574, 12.796], [9.348, 9.122, 10.044], [4.159, 5.885, 7.811], [8.142, 3.76, 7.689], [2.794, 3.078, 9.059], [3.237, 1.127, 14.01], [2.595, 4.927, 11.534], [1.258, 3.583, 14.0], [8.94, 2.442, 7.089], [2.239, 0.499, 6.374], [9.228, 8.556, 7.031], [8.087, 7.658, 6.262], [5.133, 6.892, 8.654], [8.111, 5.044, 6.664], [3.501, 2.99, 6.226], [4.367, 2.756, 9.259], [4.866, 2.257, 6.716], [8.943, 3.822, 11.907], [2.849, 6.98, 5.868], [6.581, 4.55, 10.762], [3.508, 9.333, 8.549], [3.264, 0.193, 7.655], [6.653, 6.576, 8.206], [2.259, 8.384, 8.086], [0.254, 7.892, 13.385], [4.162, 4.72, 11.842], [7.144, 2.232, 13.264], [4.339, 10.153, 11.545], [0.204, 7.961, 6.574], [2.355, 4.337, 10.02], [7.686, 2.114, 10.679], [6.063, 6.424, 12.568], [4.547, 8.816, 12.431], [8.577, 1.047, 14.838], [8.663, 4.085, 9.2], [6.952, 0.742, 10.249], [3.57, 9.767, 10.128], [10.328, 2.845, 14.015], [5.481, 5.56, 11.382], [1.904, 1.755, 9.559], [3.264, 6.282, 20.659], [9.102, 10.183, 6.779], [2.8, 1.732, 5.443], [9.939, 0.973, 9.008], [10.349, 7.876, 25.13], [7.301, 6.002, 16.574], [2.35, 6.144, 17.23], [6.849, 2.628, 25.133], [1.365, 4.937, 21.92], [1.602, 3.922, 25.504], [3.349, 1.153, 23.743], [5.212, 5.117, 22.002], [10.347, 9.128, 23.547], [3.349, 2.627, 25.13], [9.018, 2.314, 19.287], [10.282, 6.153, 21.01], [8.999, 7.769, 21.125], [0.368, 2.906, 21.697], [8.599, 1.482, 25.557], [3.349, 6.404, 23.745], [6.85, 6.403, 23.744], [8.597, 9.171, 25.505], [8.599, 5.291, 24.032], [0.051, 6.419, 19.022], [10.35, 6.406, 23.741], [1.598, 1.48, 25.555], [6.18, 8.111, 13.584], [4.852, 2.855, 20.926], [2.385, 10.38, 14.634], [6.612, 3.911, 21.161], [3.349, 7.877, 25.132], [5.099, 1.481, 25.556], [8.643, 10.285, 21.977], [9.103, 1.293, 17.515], [10.348, 1.154, 23.744], [0.4, 9.769, 10.277], [5.067, 0.261, 21.949], [5.1, 6.731, 25.557], [10.435, 8.227, 17.89], [6.848, 9.126, 23.548], [10.348, 3.878, 23.55], [1.754, 10.411, 21.893], [6.96, 7.14, 21.328], [10.447, 9.441, 21.288], [6.85, 7.876, 25.131], [6.716, 2.904, 16.17], [5.183, 7.704, 21.966], [5.095, 3.922, 25.505], [8.596, 3.923, 25.507], [3.895, 5.302, 14.911], [6.849, 1.154, 23.745], [1.096, 7.694, 21.552], [8.601, 6.73, 25.557], [5.099, 0.041, 24.032], [8.424, 5.39, 21.932], [6.653, 10.451, 17.134], [3.349, 3.877, 23.547], [3.259, 7.955, 21.578], [6.945, 0.332, 21.128], [1.598, 0.041, 24.029], [4.983, 4.848, 17.484], [5.099, 5.291, 24.032], [5.098, 9.171, 25.505], [8.598, 0.042, 24.032], [6.849, 3.876, 23.549], [1.277, 3.182, 17.569], [3.393, 4.389, 21.261], [1.597, 9.172, 25.503], [10.153, 6.574, 16.496], [5.245, 0.574, 19.388], [3.349, 9.126, 23.547], [10.349, 2.627, 25.133], [3.405, 0.902, 20.936], [1.598, 5.292, 24.032], [1.598, 6.731, 25.557], [6.806, 5.675, 19.929], [6.995, 3.224, 19.05], [9.034, 1.828, 12.826], [0.356, 9.344, 19.4], [7.948, 0.444, 19.386], [10.299, 1.394, 20.541], [2.628, 7.848, 14.65], [6.585, 8.898, 20.171], [3.52, 9.323, 20.127], [6.383, 10.115, 14.135], [3.141, 2.808, 17.989], [2.274, 2.533, 21.467], [7.01, 4.659, 17.719], [1.161, 4.63, 15.216], [10.026, 3.981, 20.285], [5.131, 7.552, 18.156], [6.628, 1.254, 15.159], [2.375, 2.45, 14.201], [9.138, 4.037, 17.757], [2.762, 1.296, 19.018], [8.14, 8.01, 13.646], [2.039, 8.142, 12.794], [0.452, 5.022, 17.168], [4.531, 1.392, 14.921], [4.105, 6.479, 16.289], [7.775, 2.25, 21.187], [8.698, 9.025, 17.586], [5.11, 9.358, 18.608], [9.396, 10.195, 12.779], [3.673, 9.122, 16.737], [2.991, 4.121, 19.275]]}, "structure_after_r2SCAN": {"cell_angstrom": [10.5, 10.5, 31.0], "elements": "O O Si O O O O O O O Si O O O Si Si O O Si Si O O Si Si O O Si O Si Si O Si Si Si Si Si O Si Si O Si O Si O O O O O Si O O O O O O Si O O O O O O O Si O O Si O O O O O Hf O O Hf O O O O O Hf Hf Hf O Hf O O O O Hf O O O Hf O O Hf Hf O O O O O O O Hf O O O Hf Hf Hf O O O O O O O O Hf O O O Hf Hf Hf O Hf O Hf O O Hf O O O O Hf Hf Hf O O O U O O O O O O O Te O U O O O U O O O O Te U O U O O U O O O", "tags": "010111010010110100001001011111000111000000000101000011110111110111111000211212212211112222212211112211211212211121122121221121121222211211221221111111111111111111111111111111", "positions_angstrom": [[8.918, 8.432, 8.622], [3.52, 0.541, 12.498], [9.775, 1.052, 7.388], [8.081, 10.072, 10.297], [9.31, 7.973, 11.207], [5.785, 0.259, 11.227], [4.837, 8.443, 8.22], [1.698, 4.085, 12.597], [6.283, 1.078, 8.836], [0.777, 1.049, 6.801], [8.268, -0.35, 17.751], [5.702, 6.305, 5.791], [0.203, 1.582, 11.505], [4.978, 6.554, 10.207], [7.134, 6.383, 6.664], [2.55, 8.852, 15.742], [3.78, 4.45, 5.536], [2.109, 9.531, 5.676], [1.842, 8.138, 6.517], [5.511, 2.351, 8.19], [1.171, 8.687, 16.497], [2.535, 3.349, 7.49], [4.111, 5.93, 6.187], [7.989, 3.703, 10.638], [6.579, 3.515, 7.967], [5.48, 7.368, 15.237], [0.621, 0.913, 10.109], [2.255, 6.456, 11.78], [9.396, 8.466, 12.778], [9.37, 9.095, 10.046], [4.159, 5.885, 7.811], [8.142, 3.76, 7.689], [2.794, 3.078, 9.059], [3.29, 0.903, 14.079], [2.616, 4.847, 11.545], [1.341, 3.395, 14.006], [8.94, 2.442, 7.089], [2.239, 0.499, 6.374], [9.228, 8.556, 7.031], [8.087, 7.658, 6.262], [5.133, 6.892, 8.654], [8.111, 5.044, 6.664], [3.501, 2.99, 6.226], [4.367, 2.756, 9.259], [4.866, 2.257, 6.716], [8.931, 3.755, 11.925], [2.849, 6.98, 5.868], [6.573, 4.457, 10.715], [3.508, 9.333, 8.549], [3.264, 0.193, 7.655], [6.653, 6.576, 8.206], [2.259, 8.384, 8.086], [0.291, 7.782, 13.376], [4.188, 4.648, 11.818], [7.148, 2.07, 13.289], [4.384, 10.036, 11.541], [0.204, 7.961, 6.574], [2.34, 4.324, 10.018], [7.711, 2.057, 10.68], [6.125, 6.28, 12.55], [4.631, 8.67, 12.369], [8.657, 0.94, 14.776], [8.663, 4.085, 9.2], [6.959, 0.701, 10.235], [3.567, 9.729, 10.135], [10.36, 2.767, 13.996], [5.5, 5.479, 11.341], [1.916, 1.743, 9.55], [3.409, 5.845, 20.615], [9.102, 10.183, 6.779], [2.8, 1.732, 5.443], [9.939, 0.973, 9.008], [10.485, 7.411, 25.087], [6.984, 5.647, 16.516], [2.428, 5.764, 17.216], [6.984, 2.163, 25.09], [1.495, 4.493, 21.876], [1.738, 3.456, 25.462], [3.485, 0.688, 23.7], [5.387, 4.724, 21.944], [10.483, 8.662, 23.504], [3.485, 2.161, 25.088], [9.202, 1.901, 19.229], [10.413, 5.722, 20.989], [9.1, 7.317, 21.117], [0.51, 2.479, 21.66], [8.735, 1.017, 25.514], [3.485, 5.938, 23.702], [6.986, 5.938, 23.702], [8.733, 8.706, 25.462], [8.735, 4.825, 23.989], [0.203, 6.049, 19.02], [10.486, 5.94, 23.698], [1.734, 1.015, 25.512], [6.215, 7.954, 13.556], [4.99, 2.466, 20.852], [2.514, 10.122, 14.727], [6.789, 3.493, 21.146], [3.485, 7.412, 25.089], [5.234, 1.015, 25.513], [8.766, 9.84, 21.924], [9.244, 0.9, 17.446], [10.484, 0.689, 23.701], [0.422, 9.745, 10.238], [5.211, -0.158, 21.909], [5.235, 6.265, 25.514], [10.52, 7.845, 17.838], [6.984, 8.661, 23.505], [10.484, 3.412, 23.507], [1.908, 9.934, 21.837], [7.06, 6.698, 21.321], [10.568, 8.997, 21.262], [6.986, 7.41, 25.089], [6.832, 2.663, 16.225], [5.311, 7.32, 21.92], [5.23, 3.456, 25.462], [8.731, 3.458, 25.464], [4.161, 4.937, 15.065], [6.985, 0.688, 23.702], [1.217, 7.25, 21.505], [8.737, 6.265, 25.514], [5.235, -0.425, 23.989], [8.517, 4.907, 21.877], [6.762, 10.151, 17.067], [3.484, 3.412, 23.504], [3.383, 7.512, 21.537], [7.09, -0.061, 21.096], [1.733, -0.424, 23.986], [5.09, 4.388, 17.645], [5.234, 4.826, 23.989], [5.234, 8.706, 25.462], [8.733, -0.423, 23.989], [6.984, 3.41, 23.506], [1.368, 2.669, 17.476], [3.538, 3.958, 21.216], [1.733, 8.706, 25.46], [10.189, 6.159, 16.539], [5.382, 0.222, 19.364], [3.485, 8.66, 23.504], [10.485, 2.162, 25.09], [3.536, 0.476, 20.93], [1.734, 4.826, 23.989], [1.733, 6.265, 25.514], [6.949, 5.273, 19.847], [7.227, 2.826, 19.052], [9.064, 1.732, 12.846], [0.44, 8.916, 19.37], [8.068, 0.059, 19.328], [10.44, 0.972, 20.507], [2.706, 7.588, 14.588], [6.668, 8.491, 20.073], [3.705, 8.88, 20.056], [6.401, 9.982, 14.082], [3.178, 2.345, 17.992], [2.412, 2.086, 21.47], [7.15, 4.292, 17.75], [1.311, 4.394, 15.256], [10.175, 3.557, 20.231], [5.212, 7.121, 18.161], [6.675, 1.044, 15.161], [2.365, 2.183, 14.21], [9.278, 3.729, 17.687], [2.867, 0.814, 19.009], [8.179, 7.901, 13.622], [2.072, 8.025, 12.814], [0.661, 4.677, 17.232], [4.575, 1.223, 14.992], [4.458, 6.057, 16.437], [7.924, 1.823, 21.179], [8.778, 8.647, 17.527], [5.228, 9.016, 18.57], [9.463, 10.08, 12.736], [3.786, 8.809, 16.785], [2.929, 3.645, 19.276]]}, "run_times": ["melt and quench of 2 cells with the learned potential PET-MAD, 64 runs (174 atoms): 2,227 to 6,177 s each on 4 vCPUs (AMD EPYC, Intel Xeon).", "r²SCAN relaxation, 127 runs (174 atoms): 573 to 6,241 s each on 16 vCPUs (AMD EPYC, Intel Xeon).", "HSE06 single point, 4 runs (174 atoms): 844 to 1,177 s each on 16 vCPUs (AMD EPYC)."]}